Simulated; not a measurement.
{"formula": "ZrSe2", "space_group": "P-3m1", "property": "relaxed structure and ground state", "method": {"name": "PBE0", "program": "dft", "in_general": "The crystal is relaxed with density functional theory in a plane-wave PAW code, using PBE0, a hybrid functional with a quarter of exact exchange, with spin. DFT starts from a learned potential's guess (PET-MAD or PET-OMat) where that lies near the starting structure, and from the starting structure too where the guess goes far. A few collinear magnetic orders are tried wherever a moment survives, and the relaxation keeps the starting symmetry unless such an order lowers it. All this is at 0 K, for perfectly ordered crystals, without zero-point energy, spin–orbit coupling, a Hubbard U or long-range dispersion forces. Here r²SCAN relaxes each crystal first and searches its magnetic orders. PBE0 then relaxes it again on a coarser k-mesh, and its energy is corrected to the usual mesh by the change that r²SCAN shows between the two. In HSE06, where we tested it, that leaves an error of about 2 meV per atom in an insulator, and up to 20 in a metal. Where both functionals give a crystal no moments and a gap of over 0.15 eV, and r²SCAN shows that the coarser mesh displaces its structure, that is corrected in the same way.", "caveats": ["PBE0 is meant for wide gaps. In our tests, those that it put under 5 eV were 0.5 eV too wide on average, though ZnO's and AgCl's were a little too narrow."]}, "structure": {"cell": {"a": 3.797, "c": 6.786}, "sites": [["Zr", "1a", 0, 0, 0], ["Se", "2d", "1/3", "2/3", 0.2299]], "relaxed_in": "PBE0", "starting_structure": "a calculated one from the Materials Project", "before_relaxation": {"space_group": "P-3m1", "cell": {"a": 3.811, "c": 6.4}, "sites": [["Zr", "1a", 0, 0, 0], ["Se", "2d", "1/3", "2/3", 0.2441]]}}, "values": {"volume_Å3_per_atom": 28.24, "density_g_per_cm3": 4.88, "formation_energy_eV_per_atom": -1.566, "band_gap_eV": 1.76, "least_direct_gap_eV": 2.51, "magnetic_order": "none"}, "notes_on_the_results": {"notes": ["Relaxed ZrSe₂: space group P-3m1, 3 atoms in the primitive cell, 28.24 Å³ per atom, 4.88 g/cm³", "Neighbours: Zr has 6 Se at 2.69 Å [ZrSe₆ octahedron]. Se has 3 Zr at 2.69 Å. The shortest Zr–Zr distance is 3.80 Å.", "The strongest bonds, judged by their lengths, form layers, and the shortest contact between those is Se–Se at 4.27 Å.", "Formation energy: −1.566 eV per atom, from hcp Zr (space group P6_3/mmc) and trigonal Se (space group P3_121).", "Magnetism: no moments.", "r²SCAN had relaxed the crystal to 26.88 Å³ per atom.", "Band gap (PBE0): 1.76 eV, indirect, from Γ to L. The least direct gap is 2.51 eV, at Γ. On this structure r²SCAN's gap is 0.77 eV, and its least direct gap is 1.43 eV. PBE0 is meant for wide gaps. In our tests, those that it put under 5 eV were 0.5 eV too wide on average, though ZnO's and AgCl's were a little too narrow."]}, "run_times": {"this_calculation": ["r²SCAN single point, 4 runs (3 atoms): from 4 s (144 k-points, spin-polarised) to 7 s (576 k-points) on 4 vCPUs (Intel Xeon), summing to 20 s.", "r²SCAN relaxation, 2 runs (3 atoms): 6 s (576 k-points, 2 steps) and 7 s (288 k-points, 6 steps) on 4 vCPUs (Intel Xeon).", "PBE0 relaxation (3 atoms, 144 k-points, 6 steps): 19 s on 16 vCPUs (AMD EPYC).", "r²SCAN single point with band energies, 2 runs (3 atoms, 320 k-points): 6 s (bands at 9 k-points) and 8 s (bands at 161 k-points) on 4 vCPUs (Intel Xeon).", "PBE0 single point (3 atoms, 196 k-points): 5 s on 16 vCPUs (AMD EPYC).", "PBE0 single point with band energies (3 atoms, 196 k-points, bands at 2 k-points): 7 s on 16 vCPUs (AMD EPYC).", "Together these used 11 vCPU-minutes."]}}